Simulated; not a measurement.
{"formula": "ScAlO3", "space_group": "R-3", "property": "effective masses", "method": {"name": "r²SCAN without spin–orbit coupling or phonons, as the bare bands' conductivity masses, averaged over each edge's carriers at 300 K", "program": "The DFT code and BoltzTraP2 26.3.1"}, "notes": ["A carrier's mass is the harmonic mean over directions.", "The distance to the next band is the least at one k-point, among the states within 0.1 eV of the edge.", "Coordinates of k are in the reciprocal axes of the conventional cell.", "The remaining notes are on the crystal's structure and ground state.", "The gap in r²SCAN is typically 20 to 30% too narrow, by our tests."], "caution": "Some of these results are doubtful; see the notes after them.", "structure": {"cell": {"a": 5.031, "c": 13.729}, "sites": [["Sc", "6c", 0, 0, 0.1382], ["Al", "6c", 0, 0, 0.347], ["O", "18f", 0.0189, 0.3776, 0.9221]], "relaxed_in": "r²SCAN", "starting_structure": "a calculated one from the Open Quantum Materials Database"}, "values": {"electron_mass_mₑ": 3.2, "electron_masses_by_direction_mₑ": {"in the ab plane": 2.8, "along c": 4.6}, "electron_density_of_states_mass_mₑ": 11, "effective_density_of_conduction_states_at_300_K_per_cm3": 9.3e+20, "conduction_bottom_at": "near k = (0.46, −0.42, 0.71)", "distance_to_the_next_conduction_band_eV": 0.07, "hole_mass_mₑ": 3.9, "hole_masses_by_direction_mₑ": {"in the ab plane": 4.2, "along c": 3.4}, "hole_density_of_states_mass_mₑ": 14, "effective_density_of_valence_states_at_300_K_per_cm3": 1.3e+21, "valence_top_at": "near k = (0.46, −0.12, 0.21)", "distance_to_the_next_valence_band_eV": 0.04}, "ground_state": {"method": "r²SCAN", "program": "dft", "energy_above_hull_meV_per_atom": 70, "magnetic_order": "none"}, "notes_on_the_results": {"notes": ["The remaining notes are on the crystal's structure and ground state.", "Another structure of this formula, a measured one (COD 1544886) in space group Pnma, lies 55 meV per atom below the crystal."], "on_the_method": {"known_error": "We have no test on bands as narrow as its electrons' and holes', whose masses depend strongly on the functional, and whose real carriers often hop as small polarons."}}, "run_times": {"this_property": ["r²SCAN single point with band energies, 2 runs (10 atoms, 98 k-points): 4 s (bands at 2 k-points) and 8 s (bands at 90 k-points) on 4 vCPUs (AMD EPYC).", "r²SCAN single point with band energies, 4 runs (10 atoms, 98 k-points): from 5 s (bands at 265 k-points) to 9 s (bands at 320 k-points) on 16 vCPUs (AMD EPYC), summing to 29 s.", "BoltzTraP2, band interpolation and Boltzmann transport (10 atoms, 7 bands, 605 irreducible k-points): 17 s on 4 vCPUs (AMD EPYC).", "Together these used 9.7 vCPU-minutes."]}}